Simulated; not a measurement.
{"formula": "LaZn2Ga5", "space_group": "Immm", "property": "plasma frequency and Fermi velocity", "method": {"name": "r²SCAN", "program": "The DFT code and BoltzTraP2 26.3.1", "known_error": "In our tests on 28 metals, its plasma frequencies missed the measured ones by 13% in the median and were mostly too high, most of all in the magnets Fe and FeSn, at 1.7 and 2.6 times the measured."}, "notes": ["BoltzTraP2 interpolated the bands from 560 irreducible k-points. The sums over the Fermi surface are at 300 K, without spin–orbit coupling. The plasma frequency is Drude's, unscreened. All electrons are taken to have one mean free path λ, which isn't calculated. Correlations that make electrons heavier are left out."], "values": {"plasma_frequency_eV": 5.5, "rms_fermi_velocity_1e5_m_per_s": 8.75, "resistivity_times_mean_free_path_1e-16_ohm_m2": 15.1, "lowest_plasma_frequency_eV": 4.08, "highest_plasma_frequency_eV": 6.45, "resistivity_times_mean_free_path_along_best_axis_1e-16_ohm_m2": 11.0, "resistivity_times_mean_free_path_along_worst_axis_1e-16_ohm_m2": 24.9}, "structure": {"cell": {"a": 4.283, "b": 6.886, "c": 10.33}, "sites": [["La", "2a", 0, 0, 0], ["Zn", "4j", 0.5, 0, 0.2556], ["Ga", "2d", 0.5, 0, 0.5], ["Ga", "8l", 0, 0.1888, 0.3663]], "relaxed_in": "r²SCAN", "starting_structure": "a calculated one from the Alexandria database"}, "ground_state": {"method": "r²SCAN", "program": "dft", "energy_above_hull_meV_per_atom": 115, "magnetic_order": "none"}, "notes_on_the_results": {"notes": ["The plasma frequency is 6.45 eV along c, 5.71 along a and 4.08 along b, with a root mean square of 5.50. On their own k-mesh, these sums have 0.29 states per eV and atom at the Fermi level.", "The resistivity times λ is 11.0 × 10⁻¹⁶ Ω m² along c, 14.9 along a and 24.9 along b, with a harmonic mean of 15.1."]}, "run_times": {"this_property": ["r²SCAN single point with band energies (8 atoms, 288 k-points, bands at 98 k-points): 35 s on 4 vCPUs (Intel Xeon).", "r²SCAN single point with band energies, 4 runs (8 atoms, 288 k-points): from 7 s (bands at 244 k-points) to 21 s (bands at 320 k-points) on 16 vCPUs, summing to 61 s.", "BoltzTraP2, band interpolation and Boltzmann transport, 3 runs (8 atoms): from 7 s (4 bands, 98 irreducible k-points) to 12 s (5 bands, 560 irreducible k-points) on 4 vCPUs (AMD EPYC), summing to 28 s.", "Together these used 20 vCPU-minutes."]}}